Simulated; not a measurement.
{"formula": "Ta4N5", "space_group": "I4/m", "property": "relaxed structure and formation energy", "method": {"name": "r²SCAN", "program": "dft", "known_error": "On compounds other than oxides and halides in our tests, it missed measured formation enthalpies by 0.06 eV per atom and volumes by 1.6% on average. Its competing phases and elements may have used any of our builds. Put on one zero, their energies agreed within 0.13 meV per atom in nine of ten, but about one magnetic run in fifty ended in another state."}, "notes": ["A learned potential took the relaxation's first steps, and DFT finished it. No distortion of lower symmetry was looked for, except any that an order of spins or orbitals brings, so the crystal may be unstable against one.", "The values with spin–orbit coupling rest on a further run, with no atom moved. All the others leave it out.", "The hull is built from a list of measured and predicted phases of these elements, in the same method. Most of those were relaxed by a learned potential and then loosely by DFT, which in a few left the potential's cell as it was.", "In our tests the cohesive energies of 22 transition metals missed by 0.4 eV per atom on average, and a compound carries its elements' errors in proportion.", "The states at the Fermi level are averaged over about 0.1 eV.", "A label such as N1 counts that element's sites, in the structure's order.", "The formation energy is relative to bcc Ta and N₂ molecules.", "Our list of phases has no other structure of this formula, so none was compared."], "structure": {"cell": {"a": 6.862, "c": 4.267}, "sites": [["Ta", "8h", 0.1055, 0.2832, 0], ["N", "2a", 0, 0, 0], ["N", "8h", 0.1915, 0.5916, 0]], "relaxed_in": "r²SCAN", "before_relaxation": {"source": "a calculated one from the Materials Project", "space_group": "I4/m", "cell": {"a": 6.873, "c": 4.275}, "sites": [["Ta", "8h", 0.1054, 0.2828, 0], ["N", "2a", 0, 0, 0], ["N", "8h", 0.191, 0.5915, 0]]}}, "values": {"formation_energy_eV_per_atom": -1.269, "energy_above_hull_meV_per_atom": 52, "cohesive_energy_eV_per_atom": 7.47, "band_gap_eV": 0.0, "states_at_fermi_level_per_eV_per_atom": 0.16, "unenhanced_sommerfeld_coefficient_mJ_per_K2_per_mol_of_atoms": 0.38, "density_g_per_cm3": 13.12, "volume_Å3_per_atom": 11.16, "magnetic_order": "none", "formation_energy_with_spin_orbit_eV_per_atom": -1.26, "band_gap_with_spin_orbit_eV": 0.0, "states_at_fermi_level_with_spin_orbit_per_eV_per_atom": 0.16, "dimensions_of_bonding": 3, "is_polar": false, "nearest_neighbours_Å": {"Ta–N": 2.07}, "neighbours": {"Ta": "6 N at 2.07 to 2.21 Å and 9 Ta at 2.93 to 3.31 Å [TaN₆ octahedron, angles 83 to 94°]", "N1": "4 Ta at 2.07 Å", "N2": "5 Ta at 2.14 to 2.21 Å"}, "lowest_mixture_of_other_formulas": [{"formula": "TaN", "space_group": "P-62m", "share_of_atoms": 0.556, "formation_energy_eV_per_atom": -1.359, "structure_is_from": "the Materials Project"}, {"formula": "Ta3N5", "space_group": "Cmcm", "share_of_atoms": 0.444, "formation_energy_eV_per_atom": -1.274, "structure_is_from": "the Materials Project"}], "energy_above_that_mixture_meV_per_atom": 52}, "notes_on_the_results": {"notes": ["Through its 6 N, Ta shares edges with 9 Ta, and corners with 5 Ta (Ta–N–Ta 169 to 180°).", "The relaxed crystal is itself among the listed phases, one from the Materials Project, and the Materials Project or the COD lists a sample in its space group.", "No lower state came from starting with parallel spins."]}, "run_times": {"relaxation_and_ground_state": ["r²SCAN single point, 5 runs (9 atoms): from 4 s (96 k-points, spin-polarised) to 11 s (864 k-points) on 4 vCPUs, summing to 33 s.", "r²SCAN relaxation, 2 runs (9 atoms): 12 s (360 k-points, 6 steps) and 19 s (864 k-points, 5 steps) on 4 vCPUs (Intel Xeon).", "r²SCAN single point with band energies (9 atoms, 500 k-points, bands at 282 k-points): 63 s on 4 vCPUs (AMD EPYC 7R43).", "r²SCAN single point with density of states (9 atoms, 7×7×7 k-mesh, 14×14×14 k-mesh for the density of states): 11 s on 4 vCPUs (Intel Xeon 6975P-C).", "r²SCAN+SOC single point with density of states (9 atoms, 7×7×7 k-mesh, 14×14×14 k-mesh for the density of states): 15 s on 16 vCPUs (AMD EPYC).", "Together these used 13 vCPU-minutes."]}}